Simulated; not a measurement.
{"formula": "Fe3O4", "space_group": "Fd-3m", "property": "the elastic constants, and the bulk, shear and Young's moduli", "method": {"name": "small strains, starting from the crystal as relaxed in vdW-DF2", "program": "VASP 6.6.1", "run_in": "vdW-DF2", "as_run": ["VASP strained the relaxed crystal, in vdW-DF2."], "in_general": "The cell is strained slightly along each independent direction, its atoms are relaxed, and the elastic constants are read from the stresses, in the ground state's own method and magnetic order. The moduli are Hill's means for a dense polycrystal at 0 K. They say how a perfect crystal gives at first, and nothing of when it yields or breaks. Our DFT code, VASP or ABINIT gives the forces and stresses, and our own scripts fit the constants to them. Outside our DFT code they also relax the atoms, and they correct VASP's stress for its cutoff.", "caveats": ["The ground state's runs didn't search the filling of the open d or f shell, so a state of lower energy, perhaps with a gap, may have been missed."]}, "notes": ["VASP strained the relaxed crystal, in vdW-DF2."], "structure": {"origin_choice": 2, "cell": {"a": 8.542}, "sites": [["Fe", "8a", 0.125, 0.125, 0.125], ["Fe", "16d", 0.5, 0.5, 0.5], ["O", "32e", 0.2546, 0.2546, 0.2546]], "relaxed_in": "vdW-DF2", "starting_structure": "a measured one from the Crystallography Open Database"}, "values": {"bulk_modulus_in_GPa": 154, "shear_modulus_in_GPa": 51, "Young's_modulus_in_GPa": 138}, "notes_on_the_results": {"notes": ["Elastic constants in GPa (atoms relaxed under strains of about 2%): C₁₁ = 209, C₁₂ = 127, C₄₄ = 59.4.", "A polycrystal, by Hill's mean: bulk modulus 154 GPa, shear modulus 51.2 GPa, Young's modulus 138 GPa, Poisson's ratio 0.35."]}, "run_times": {"this_calculation": ["The learned potential PET-OMat, finite-difference Hessian to precondition DFT's relaxation, 3 runs (14 atoms): 9 s each on 4 vCPUs (AMD EPYC), summing to 27 s.", "VASP, vdW-DF2 relaxation in a fixed cell for the elastic constants, 3 runs (14 atoms, 10×10×10 k-mesh, spin-polarised): from 12 min (3 steps) to 88 min (5 steps) on 16 vCPUs, summing to 3.0 h.", "Together these used 48 vCPU-hours."]}}